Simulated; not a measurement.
{"formula": "LiIr", "space_group": "P-6m2", "property": "Mössbauer parameters", "of": {"nucleus": "193Ir"}, "method": {"name": "r²SCAN", "program": "dft", "known_error": "These runs use's own PAW data, which differ from the ground state's."}, "notes": ["Spin–orbit coupling is left out, which can move the gradients at and beside Ir. In our tests it moved some heavy elements' by next to nothing, and Bi's in Bi₂Se₃ by over half."], "values": {"sites": {"Ir": {"isomer_shift_mm_per_s": 1.32, "quadrupole_splitting_mm_per_s": 3.62, "Vzz_1e21_V_per_m2": 23.5, "asymmetry": 0, "Vzz_axis": "along c"}}}, "structure": {"cell": {"a": 2.648, "c": 4.365}, "sites": [["Li", "1a", 0, 0, 0], ["Ir", "1d", "1/3", "2/3", 0.5]], "relaxed_in": "r²SCAN", "starting_structure": "a measured one from the Crystallography Open Database"}, "ground_state": {"method": "r²SCAN", "program": "dft", "energy_above_hull_meV_per_atom": 24, "magnetic_order": "none"}, "notes_on_the_results": {"notes": ["The parameters are for atoms at rest. Velocities are for the γ ray of 73 keV. The splitting has the sign of eQVzz, for the ground level's tabulated quadrupole moment Q of +751 mb (Stone, IAEA, INDC(NDS)-0833, 2021).", "At Ir, a coarser mesh of k-points changes the quadrupole splitting by 0.25 mm/s.", "By Löwdin's projections in the DFT code, Ir's d orbitals hold 8.11 electrons, and dxy + dx²−y² − (dxz + dyz)/2 − dz² is −0.44, with z along the axis of Vzz. These counts move charge from anions to cations, so they compare only between sites with like neighbours, and to about 0.03 electron. A positive imbalance makes Vzz more positive, but uneven p orbitals, which aren't counted, often outweigh it.", "The isomer shift is against Ir metal, from the density at the nucleus by a straight line that is fitted to the measured shifts of 7 sites. So few sites make the known error itself unsure, and five of them are complex ions, which we calculated in salts of our own choice."]}, "run_times": {"this_property": ["r²SCAN single point with electric field gradients (2 atoms, 45,864 k-points): 66 s on 4 vCPUs (Intel Xeon).", "r²SCAN single point with electric field gradients on a coarser k-mesh as a check (2 atoms, 18,259 k-points): 19 s on 4 vCPUs (Intel Xeon).", "r²SCAN single point (2 atoms, 9,375 k-points): 5 s on 4 vCPUs (AMD EPYC).", "Together these used 6.0 vCPU-minutes."]}}